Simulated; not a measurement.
{"formula": "Mg2HfIr3", "space_group": "Cmmm", "property": "relaxed structure and formation energy", "method": {"name": "r²SCAN", "program": "our DFT code", "known_error": "On alloys and other crystals with few anions or none in our tests, it missed measured formation enthalpies by 0.05 eV per atom and volumes by 1.5% on average. Its competing phases and elements may have used any of our builds. Put on one zero, their energies agreed within 0.13 meV per atom in nine of ten, but about one magnetic run in fifty ended in another state."}, "notes": ["A learned potential took the relaxation's first steps, and DFT finished it. No distortion of lower symmetry was looked for, except any that an order of spins or orbitals brings, so the crystal may be unstable against one.", "The values with spin–orbit coupling rest on a further run, with no atom moved. All the others leave it out. In our tests on six compounds, our DFT code and VASP differed by 0.01 eV per atom on average in the coupling's effect on the formation energy.", "The hull is built from a list of measured and predicted phases of these elements, in the same method. Most of those were relaxed by a learned potential and then loosely by DFT, which in a few left the potential's cell as it was.", "In our tests the cohesive energies of 22 transition metals missed by 0.4 eV per atom on average, and a compound carries its elements' errors in proportion.", "The states at the Fermi level are averaged over about 0.1 eV.", "A label such as Mg1 counts that element's sites, in the structure's order.", "The formation energy is relative to hcp Mg, hcp Hf and fcc Ir.", "Our list of phases has no other structure of this formula, so none was compared."], "structure": {"cell": {"a": 4.471, "b": 13.388, "c": 6.245}, "sites": [["Mg", "2a", 0, 0, 0], ["Mg", "2d", 0, 0, 0.5], ["Mg", "4i", 0, 0.3323, 0], ["Hf", "4j", 0, 0.3377, 0.5], ["Ir", "4l", 0, 0.5, 0.2434], ["Ir", "8n", 0, 0.1672, 0.2476]], "relaxed_in": "r²SCAN", "before_relaxation": {"source": "a calculated one from the Alexandria database", "space_group": "Cmmm", "cell": {"a": 4.508, "b": 13.495, "c": 6.28}, "sites": [["Mg", "2a", 0, 0, 0], ["Mg", "2d", 0, 0, 0.5], ["Mg", "4i", 0, 0.3325, 0], ["Hf", "4j", 0, 0.3379, 0.5], ["Ir", "4l", 0, 0.5, 0.2441], ["Ir", "8n", 0, 0.1675, 0.2485]]}}, "values": {"formation_energy_eV_per_atom": -0.744, "energy_above_hull_meV_per_atom": 0, "cohesive_energy_eV_per_atom": 5.94, "band_gap_eV": 0.0, "states_at_fermi_level_per_eV_per_atom": 0.26, "unenhanced_sommerfeld_coefficient_mJ_per_K2_per_mol_of_atoms": 0.6, "density_g_per_cm3": 14.28, "volume_Å3_per_atom": 15.57, "magnetic_order": "none", "formation_energy_with_spin_orbit_eV_per_atom": -0.727, "band_gap_with_spin_orbit_eV": 0.0, "states_at_fermi_level_with_spin_orbit_per_eV_per_atom": 0.26, "dimensions_of_bonding": 3, "is_polar": false, "nearest_neighbours_Å": {"Hf–Ir": 2.7, "Mg–Ir": 2.7}, "neighbours": {"Mg1": "8 Ir (4 at 2.70 and 4 at 2.72 Å) and 6 Mg (2 at 3.12 and 4 at 3.17 Å)", "Mg2": "8 Ir (4 at 2.74 and 4 at 2.75 Å), 4 Hf at 3.12 Å and 2 Mg at 3.12 Å", "Mg3": "8 Ir (2 at 2.70, 2 at 2.71 and 4 at 2.72 Å), 2 Hf at 3.12 Å and 4 Mg (2 at 3.14 and 2 at 3.17 Å)", "Hf": "8 Ir (2 at 2.70, 4 at 2.74 and 2 at 2.77 Å), 4 Mg at 3.12 Å and 2 Hf at 3.24 Å", "Ir1": "2 Hf at 2.70 Å, 6 Mg (2 at 2.70, 2 at 2.71 and 2 at 2.75 Å) and 6 Ir (1 at 3.04, 4 at 3.16 and 1 at 3.20 Å)", "Ir2": "5 Mg (1 at 2.70, 3 at 2.72 and 1 at 2.74 Å), 3 Hf (2 at 2.74 and 1 at 2.77 Å) and 6 Ir (1 at 3.09, 3 at 3.15 and 2 at 3.16 Å)"}, "lowest_mixture_of_other_formulas": [{"formula": "MgHfIr2", "space_group": "Fm-3m", "share_of_atoms": 0.667, "formation_energy_eV_per_atom": -0.908, "structure_is_from": "the Materials Project"}, {"formula": "MgIr", "space_group": "Cmce", "share_of_atoms": 0.333, "formation_energy_eV_per_atom": -0.401, "structure_is_from": "the Materials Project"}], "energy_above_that_mixture_meV_per_atom": -5}, "notes_on_the_results": {"notes": ["The relaxed crystal is itself among the listed phases, one from Alexandria.", "No lower state came from starting with parallel spins."]}, "run_times": {"relaxation_and_ground_state": ["The learned potential PET-MAD, first guess at the structure, which DFT may not use (12 atoms): 15 s on 4 vCPUs (AMD EPYC).", "Our DFT code, r²SCAN single point, 5 runs (12 atoms): from 12 s (162 k-points, light settings) to 40 s (480 k-points) on 4 vCPUs (AMD EPYC), summing to 1.9 min.", "Our DFT code, r²SCAN relaxation, 2 runs (12 atoms, 4 steps): 12 s (192 k-points) and 17 s (480 k-points) on 16 vCPUs (AMD EPYC).", "Our DFT code, r²SCAN single point with band energies (12 atoms, 270 k-points, bands at 214 k-points): 13 s on 16 vCPUs (AMD EPYC).", "Our DFT code, r²SCAN single point with density of states (12 atoms, 135 k-points, 1,080-point k-mesh for the density of states): 12 s on 16 vCPUs (Intel Xeon).", "Our DFT code, r²SCAN+SOC single point with density of states (12 atoms, 135 k-points, 1,080-point k-mesh for the density of states): 42 s on 16 vCPUs (AMD EPYC).", "Together these used 34 vCPU-minutes."]}}